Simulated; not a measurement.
{"formula": "YTiSbO6", "space_group": "P312", "property": "effective masses", "method": {"name": "r²SCAN without spin–orbit coupling or phonons, as the bare bands' conductivity masses, averaged over each edge's carriers at 300 K", "program": "The DFT code and BoltzTraP2 26.3.1", "known_error": "We have no test on bands as narrow as its holes', whose masses depend strongly on the functional, and whose real carriers often hop as small polarons, while in our tests the electrons' masses of 12 semiconductors were 8% off HSE06's."}, "notes": ["A carrier's mass is the harmonic mean over directions.", "The distance to the next band is the least at one k-point, among the states within 0.1 eV of the edge.", "Coordinates of k are in the reciprocal axes of the conventional cell.", "The remaining notes are on the crystal's structure and ground state.", "In a wide-gap oxide of Ti, V, Nb, Ta, Mo or W, the gap in r²SCAN is typically 0 to 15% below the measured edge of absorption, by our tests."], "values": {"electron_mass_mₑ": 1.2, "electron_masses_by_direction_mₑ": {"in the ab plane": 0.91, "along c": 3.7}, "electron_density_of_states_mass_mₑ": 1.3, "effective_density_of_conduction_states_at_300_K_per_cm3": 3.9e+19, "conduction_bottom_at": "Γ", "distance_to_the_next_conduction_band_eV": 0.58, "hole_mass_mₑ": 4.7, "hole_masses_by_direction_mₑ": {"in the ab plane": 9.8, "along c": 2.3}, "hole_density_of_states_mass_mₑ": 15, "effective_density_of_valence_states_at_300_K_per_cm3": 1.4e+21, "valence_top_at": "near k = (0.33, 0, 0)", "distance_to_the_next_valence_band_eV": 0.0}, "structure": {"cell": {"a": 5.17, "c": 4.86}, "sites": [["Y", "1a", 0, 0, 0], ["Ti", "1d", "1/3", "2/3", 0.5], ["Sb", "1f", "2/3", "1/3", 0.5], ["O", "6l", 0.002, 0.3625, 0.2784]], "relaxed_in": "r²SCAN", "starting_structure": "a calculated one, made by putting other elements into a structure from the Materials Project or the Crystallography Open Database and relaxing it with the learned potential PET-OMat"}, "ground_state": {"method": "r²SCAN", "program": "dft", "energy_above_hull_meV_per_atom": 20, "magnetic_order": "none"}, "run_times": {"this_property": ["r²SCAN single point with band energies, 3 runs (9 atoms, 96 k-points): from 6 s (bands at 1 k-point) to 18 s (bands at 106 k-points) on 4 vCPUs, summing to 40 s.", "r²SCAN single point with band energies, 3 runs (9 atoms, 96 k-points): from 11 s (bands at 300 k-points) to 14 s (bands at 320 k-points) on 16 vCPUs (AMD EPYC), summing to 37 s.", "BoltzTraP2, band interpolation and Boltzmann transport (9 atoms, 4 bands, 436 irreducible k-points): 11 s on 4 vCPUs (AMD EPYC).", "Together these used 13 vCPU-minutes."]}}